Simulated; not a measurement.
{"formula": "Zn3GaB6PO12", "space_group": "R3m", "property": "lattice thermal conductivity", "of": {"temperature_K": 600}, "method": {"name": "the phonons' Boltzmann equation with three-phonon, four-phonon and isotope scattering, and wave-like tunnelling between branches, on forces from r²SCAN", "program": "The DFT code, phono3py 4.13 and FourPhonon 1.3, with our own scripts for the force constants", "known_error": "Our test against measurement left out runs that failed such a check."}, "notes": ["The crystal is taken as perfectly ordered, and any mixing of its elements on one kind of site, as in a solid solution, would usually lower the conductivity, and greatly if their masses differ widely.", "Wavevectors q are in the reciprocal axes of the conventional cell. After ≡ comes the shortest equivalent one.", "The remaining notes are on the crystal's structure and ground state.", "The gap in r²SCAN is typically 20 to 30% too narrow, by our tests."], "caution": "Some of these results are doubtful; see the notes after them.", "structure": {"cell": {"a": 10.799, "c": 6.58}, "sites": [["Zn", "9b", 0.1115, 0.8885, 0], ["Ga", "3a", 0, 0, 0.4594], ["B", "18c", 0.0835, 0.4147, 0.2781], ["P", "3a", 0, 0, 0.1196], ["O", "9b", 0.0917, 0.9083, 0.5885], ["O", "9b", 0.1906, 0.8094, 0.1999], ["O", "18c", 0.0501, 0.3821, 0.494]], "relaxed_in": "r²SCAN", "starting_structure": "a calculated one from the Materials Project"}, "values": {"conductivity_W_per_m_K": null}, "ground_state": {"method": "r²SCAN", "program": "dft", "energy_above_hull_meV_per_atom": 0, "magnetic_order": "none"}, "notes_on_the_results": {"notes": ["The conductivity isn't settled, since the mesh of phonons is too coarse for it.", "The solution itself came to 10.1 W/(m K), as a mean over directions. That and the figures below may be far off, and count as no values. The force constants were fitted to the forces in 62 randomly displaced supercells, with Born charges found by perturbation theory with r²SCAN.", "By direction, the solution came to 9.61 W/(m K) in the plane of a and b, and 11.0 along c.", "The heat capacity is 3.58 MJ/(m³ K). In displacements as large as classical thermal motion's, the cubic forces are 16% of the harmonic ones. The strongest bonds set that figure, which says little of a loosely held atom. Over all the modes, most of which carry little heat, the phonons' widths are on average 2.1% of their frequencies. Four-phonon collisions make 8% of the scattering of those that carry the heat.", "Half of the heat is carried by phonons below 66 cm⁻¹, and nine tenths below 334, in a spectrum that reaches 1167. Half is carried by free paths of over 76 nm, in modes that hold 0.37% of the heat capacity. Half is carried by phonons that are faster than 4.3 km/s, and half by those that live longer than 20 ps. These medians follow whichever modes still carry the heat, so more scattering can raise them.", "By frequency, in steps of 100 cm⁻¹ from zero, the shares of the heat are 67, 19, 3, 1, 2, 2 and 3%, with 3% above 700. By branch, counted from the lowest at each wavevector, the first 6 carry 38, 28, 18, 0, 0 and 0%, and the other 63 together 15%.", "These are the 8 modes with the largest shares of the heat on this mesh of 189 wavevectors, each with its number of equivalent wavevectors, its frequency, speed and lifetime, and their joint share: branch 1 at q = (1/3, 0, 0), ×6, 55 cm⁻¹, 4.4 km/s, 55 ps, 14.3%; branch 3 at q = (1/3, 0, 0), ×6, 102 cm⁻¹, 7.5 km/s, 8.2 ps, 6.3%; branch 2 at q = (1/3, 0, 0), ×6, 56 cm⁻¹, 4.3 km/s, 24 ps, 6.2%; branch 2 at q = (0, 0, 1/7), ×2, 34 cm⁻¹, 4.6 km/s, 99 ps, 5.4%; branch 1 at q = (0, 0, 1/7), ×2, 34 cm⁻¹, 4.6 km/s, 99 ps, 5.4%; branch 1 at q = (1/3, 0, 1/7), ×6, 62 cm⁻¹, 4.1 km/s, 29 ps, 5.1%; branch 2 at q = (1/3, 0, 1/7), ×6, 64 cm⁻¹, 4.1 km/s, 25 ps, 4.7%; branch 3 at q = (0, 0, 1/7), ×2, 65 cm⁻¹, 8.6 km/s, 24 ps, 4.4%. The modes nearest Γ also stand for the longer waves that the mesh misses, so their shares, and those of the lowest frequencies, depend on the mesh.", "It would be 8% higher without four-phonon scattering, 1% higher with one isotope of each element, and the same by relaxation times, which treat every collision as resisting the flow. Tunnelling between modes gives 9% of it, or 0.92 W/(m K), which is left out of the shares of the heat above. Our own correction for the longest sound waves, which phono3py's mesh samples poorly, gives 20% of the conductivity. In grains of 100 nm, whose walls scatter every phonon, it is 5.67 W/(m K), or 56% as much. That includes 0.91 W/(m K) of tunnelling, which was calculated again with the walls' scattering added to the modes' widths. Of the heat in those grains, tunnelling aside, half is carried below 101 cm⁻¹ and nine tenths below 594, and the lowest three branches carry 70%. With tunnelling, the conductivity within such a grain is 5.54 W/(m K) along a, 5.54 along b and 5.95 along c. Tunnelling isn't calculated again for the mean values without four-phonon scattering and with one isotope of each element, but is held at 0.92 W/(m K).", "By the fitted force constants, the lowest optical mode at Γ is 138 cm⁻¹, moving the atoms mostly perpendicular to c, with 87% of its kinetic energy on Zn and 10% on O; and the lowest mode of the waves that double the cell, at q = (0, 1/2, 1) ≡ (1/2, 1/2, 0), is 104 cm⁻¹, moving the atoms mostly perpendicular to c, with 62% of its kinetic energy on Zn, 16% on P and 16% on O. A mode can be low because its atoms are heavy, so these shares needn't show which atom is held most loosely.", "A separate calculation of its harmonic spectrum, by frozen waves, found no imaginary mode at its own wavevectors."]}, "run_times": {"this_property": ["Drawing of randomly displaced supercells: 2 s on 4 vCPUs (Intel Xeon).", "r²SCAN single point, 52 runs: from 6 s (92 atoms, 4 k-points) to 21 s (115 atoms, 9 k-points) on 16 vCPUs, summing to 11 min.", "r²SCAN single point, 14 runs: from 13 s (92 atoms, 2 k-points) to 21 s (69 atoms, 4 k-points) on 4 vCPUs (AMD EPYC), summing to 4.0 min.", "r²SCAN DFPT permittivity and Born charges with their ground state (23 atoms, 54 k-points, further k-points of its own for the field's response): 13 s on 16 vCPUs (AMD EPYC).", "phono3py and FourPhonon, phonon Boltzmann transport with three-phonon scattering and randomly sampled four-phonon processes, after a fit of force constants to given forces (23 atoms, 189 three-phonon q-points): 4.5 min on 16 vCPUs (Intel Xeon).", "Together these used 4.4 vCPU-hours."]}}